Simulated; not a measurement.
{"material": "amorphous Si₆₉Al₂₀Zn₁₁ oxide", "family": "silicate glasses and oxynitrides", "design": {"base": "Si", "second": "Zn", "second_percent": 11, "third": "Al", "third_percent": 20, "fourth": null, "fourth_percent": 0, "nitrogen": 0}, "nominal_atomic_percent": {"Al": 7.17, "O": 64.16, "Si": 24.73, "Zn": 3.94}, "method": "One cell of this glass, which learned potentials quenched from the melt and DFT then relaxed. One cell's values scatter about the glass's. Springs kept the hot anions from pairing. So fast a quench leaves more disorder than a real glass has, and the composition may really crystallise or unmix. VASP then calculated the cells in r²SCAN+rVV10 at one k-point, without spin. A cell counts as relaxed if no force is over 0.15 eV/Å. A learned potential proposes how the ions follow a strain or a field, and directions in which it slides are pinned. That can leave one cell's modulus a fifth too high. The moduli are Voigt's averages, an upper bound. Neighbours are counted within 1.32 times the cation's usual distance to its three nearest anions, and their means are over the cations. The mean bond length averages each kind of bond's median. The formation energy is from the elements' crystals and molecules, whose runs had their own cutoff and k-meshes, with no correction. The electrons' responses are plain r²SCAN's. The spectrum is of independent electrons on a finer mesh, with the empty bands raised by HSE06's shift. Tauc's line is fitted where α is 30,000 to 200,000 per cm, and no gap is given where it ends well below the cells' lowest transitions. The index is at 633 nm, from ε∞ in a finite field, with that spectrum's dispersion.", "check_against_measurements": {"summary": "Against measurements on dense films and bulk glasses of oxides and oxynitrides, this method's mean error, and its root-mean-square error in a change, were: density 1% low and 5% (45 cases); Young's modulus 18% low and 21% (29 cases); index 1% high and 3% (34 cases); dielectric constant κ 3% low and 37% (76 cases); Tauc gap 13% low and 23% (31 cases, and 1 with no value). Over amorphous materials of all sorts, they were 1% high and 2% for 50 bond lengths, and 1% high and 13% for 53 coordination numbers. No formation energy or thermal conductivity was compared.", "properties": {"density": {"bar": "met", "least_change_taken_as_resolved": "12%"}, "Young's modulus": {"bar": "missed, with an error in a change of 21% (23% among films), against a bar of 11% and 64% for predicting no change", "least_change_taken_as_resolved": "26%"}, "refractive index": {"bar": "missed, with an error in a change of 4.1% among films, against a bar of 3.5% and 19% for predicting no change", "least_change_taken_as_resolved": "7%"}, "dielectric constant κ": {"bar": "missed, with an error in a change of 37% (45% among films), against a bar of 15% and 90% for predicting no change", "least_change_taken_as_resolved": "45%"}, "Tauc gap": {"bar": "missed, with an error in a change of 23%, against a bar of 9% and 39% for predicting no change", "least_change_taken_as_resolved": "26%"}, "mean bond length": {"bar": "missed, with an error in a change of 2.7% among films, against a bar of 2% and 22% for predicting no change", "least_change_taken_as_resolved": "4%"}, "mean coordination number": {"bar": "missed, with an error in a change of 13% (15% among films), against a bar of 10% and 69% for predicting no change", "least_change_taken_as_resolved": "17%"}}}, "atoms_in_the_cell": {"Al": 8, "O": 66, "Si": 25, "Zn": 4}, "density_g_per_cm3": 2.616, "youngs_modulus_gpa": 74.593, "mean_coordination": 4.027, "mean_bond_length_angstrom": 1.699, "formation_energy_ev_per_atom": -2.903, "static_dielectric_constant": 5.022, "refractive_index": 1.534, "tauc_gap_ev": 6.153, "bulk_modulus_gpa": 41.948, "shear_modulus_gpa": 30.987, "electronic_dielectric_constant": 2.323, "hse06_gap_between_levels_at_gamma_ev": 5.747, "failures": [], "structure_from_the_learned_potential": {"cubic_cell_side_angstrom": 11.313, "positions_angstrom": {"Al": [[6.611, 9.698, 10.876], [3.354, 8.82, 0.823], [2.018, 4.668, 9.822], [8.178, 4.319, 2.641], [4.959, 9.176, 3.851], [8.068, 7.511, 9.015], [5.871, 5.61, 2.276], [4.5, 0.342, 7.57]], "O": [[2.258, 8.085, 6.65], [8.856, 4.205, 1.076], [8.264, 7.278, 5.143], [9.077, 6.792, 10.204], [4.362, 4.266, 5.373], [3.128, 4.624, 8.433], [1.595, 5.627, 2.138], [8.691, 0.041, 7.389], [9.755, 10.504, 2.295], [4.435, 8.268, 5.212], [2.37, 5.868, 10.968], [2.719, 6.181, 5.138], [1.164, 10.488, 2.535], [11.196, 1.982, 9.823], [7.547, 0.494, 4.942], [10.328, 3.348, 7.681], [3.142, 0.924, 0.451], [8.938, 8.971, 8.454], [7.501, 5.926, 3.09], [6.236, 1.342, 2.603], [4.46, 6.514, 7.145], [6.168, 5.996, 0.637], [7.651, 9.543, 0.92], [6.342, 8.21, 3.344], [9.327, 1.609, 0.332], [3.875, 1.982, 7.013], [9.05, 3.498, 9.914], [10.986, 1.337, 2.956], [6.165, 0.585, 7.211], [6.944, 2.555, 0.259], [0.098, 8.155, 9.739], [4.429, 7.754, 0.051], [9.885, 11.034, 9.733], [0.341, 4.508, 9.537], [7.272, 10.645, 9.595], [10.478, 2.548, 5.31], [0.641, 9.967, 7.089], [10.136, 8.723, 0.487], [9.137, 4.839, 5.861], [6.432, 3.905, 2.451], [6.611, 7.977, 10.042], [3.459, 9.189, 2.664], [4.402, 5.716, 3.142], [10.499, 7.073, 6.552], [11.168, 6.343, 0.402], [0.104, 0.103, 0.465], [5.073, 10.405, 0.047], [8.93, 8.105, 2.762], [2.445, 3.91, 3.799], [2.786, 3.137, 10.437], [2.703, 9.955, 10.84], [3.381, 10.427, 7.213], [8.05, 6.512, 7.62], [5.234, 10.85, 4.17], [1.082, 8.108, 3.726], [5.262, 5.803, 9.506], [5.44, 3.928, 7.54], [4.483, 2.941, 1.204], [1.79, 3.004, 1.468], [8.805, 2.982, 3.488], [11.207, 3.885, 3.114], [2.254, 10.143, 4.905], [8.088, 2.456, 6.589], [4.113, 0.633, 9.329], [1.752, 8.069, 0.944], [5.59, 2.124, 5.066]], "Si": [[3.552, 7.276, 6.046], [5.563, 6.835, 10.738], [6.015, 2.584, 1.598], [11.142, 11.288, 2.13], [3.498, 5.033, 4.27], [9.045, 9.223, 1.601], [10.42, 0.883, 10.707], [4.614, 5.251, 8.131], [3.05, 2.512, 0.603], [1.394, 4.103, 2.597], [8.523, 3.024, 0.066], [7.602, 0.889, 6.535], [8.639, 10.542, 8.785], [3.796, 11.171, 10.733], [9.459, 3.301, 6.343], [1.419, 6.488, 0.78], [10.55, 3.396, 9.257], [7.736, 7.478, 3.639], [1.943, 9.42, 3.488], [10.391, 7.413, 10.802], [8.984, 6.411, 6.325], [6.143, 0.843, 4.168], [4.892, 3.025, 6.216], [2.108, 9.766, 6.506], [10.348, 2.627, 3.703]], "Zn": [[10.899, 8.623, 7.897], [0.577, 7.387, 5.319], [3.591, 2.584, 8.815], [0.798, 9.505, 10.987]]}}, "structure_relaxed_by_dft": {"cubic_cell_side_angstrom": 11.237, "positions_angstrom": {"Al": [[6.564, 9.64, 10.783], [3.331, 8.774, 0.814], [2.003, 4.673, 9.766], [8.119, 4.267, 2.655], [4.929, 9.099, 3.81], [8.007, 7.428, 8.947], [5.846, 5.618, 2.307], [4.485, 0.346, 7.514]], "O": [[2.23, 8.03, 6.64], [8.805, 4.165, 1.092], [8.237, 7.298, 5.13], [9.0, 6.704, 10.143], [4.39, 4.274, 5.335], [3.11, 4.609, 8.375], [1.583, 5.604, 2.202], [8.671, 0.025, 7.301], [9.699, 10.443, 2.263], [4.4, 8.197, 5.171], [2.376, 5.809, 10.964], [2.673, 6.117, 5.157], [1.176, 10.411, 2.499], [11.109, 2.011, 9.725], [7.531, 0.488, 4.869], [10.262, 3.426, 7.61], [3.092, 0.913, 0.462], [8.88, 8.88, 8.384], [7.479, 5.866, 3.129], [6.174, 1.328, 2.536], [4.461, 6.494, 7.14], [6.187, 5.995, 0.676], [7.592, 9.482, 0.905], [6.302, 8.122, 3.298], [9.225, 1.593, 0.286], [3.856, 1.968, 6.929], [8.956, 3.515, 9.825], [10.949, 1.339, 2.927], [6.141, 0.57, 7.137], [6.851, 2.584, 0.221], [0.126, 8.023, 9.653], [4.4, 7.698, 0.056], [9.851, 10.943, 9.642], [0.321, 4.554, 9.489], [7.229, 10.59, 9.506], [10.407, 2.488, 5.295], [0.628, 9.937, 7.1], [10.076, 8.673, 0.436], [9.056, 4.808, 5.732], [6.367, 3.896, 2.446], [6.565, 7.934, 9.959], [3.45, 9.123, 2.648], [4.346, 5.718, 3.121], [10.46, 6.974, 6.521], [11.082, 6.28, 0.453], [0.122, 0.133, 0.439], [5.031, 10.337, 0.05], [8.897, 8.027, 2.712], [2.431, 3.849, 3.806], [2.694, 3.105, 10.351], [2.67, 9.881, 10.734], [3.382, 10.338, 7.182], [7.99, 6.417, 7.562], [5.209, 10.766, 4.134], [1.079, 8.032, 3.714], [5.263, 5.72, 9.484], [5.444, 3.893, 7.496], [4.401, 2.964, 1.192], [1.714, 2.991, 1.469], [8.71, 2.893, 3.474], [11.093, 3.885, 3.152], [2.226, 10.08, 4.887], [8.025, 2.451, 6.554], [4.075, 0.65, 9.26], [1.734, 8.027, 0.962], [5.579, 2.12, 4.998]], "Si": [[3.532, 7.226, 6.042], [5.549, 6.787, 10.688], [5.934, 2.597, 1.568], [11.09, 11.22, 2.095], [3.47, 5.001, 4.25], [8.995, 9.161, 1.567], [10.351, 0.894, 10.605], [4.617, 5.203, 8.096], [2.973, 2.503, 0.598], [1.357, 4.074, 2.625], [8.436, 3.023, 0.048], [7.574, 0.876, 6.464], [8.599, 10.458, 8.701], [3.754, 11.104, 10.655], [9.387, 3.294, 6.285], [1.408, 6.444, 0.833], [10.463, 3.439, 9.188], [7.714, 7.427, 3.618], [1.935, 9.346, 3.468], [10.327, 7.319, 10.723], [8.934, 6.36, 6.271], [6.118, 0.836, 4.104], [4.898, 3.012, 6.164], [2.082, 9.716, 6.489], [10.263, 2.584, 3.691]], "Zn": [[10.836, 8.529, 7.829], [0.648, 7.235, 5.305], [3.436, 2.544, 8.707], [0.778, 9.43, 10.885]]}}, "run_times": ["melt and quench on the learned potential PET-MAD-S 1.6 (with VASP's single points, to correct its pressure), 6 runs (98 to 103 atoms): 4,327 to 11,659 s each on 4 vCPUs (AMD EPYC, Intel Xeon).", "r²SCAN+rVV10 relaxation in VASP, 6 runs (98 to 103 atoms): 631 to 1,536 s each on 16 vCPUs (AMD EPYC, Intel Xeon).", "r²SCAN response to a field in VASP, 4 runs (98 to 103 atoms): 759 to 2,023 s each on 16 vCPUs (AMD EPYC, Intel Xeon).", "r²SCAN+rVV10 force constants in VASP, 4 runs (98 to 103 atoms): 1,017 to 1,983 s each on 16 vCPUs (AMD EPYC).", "r²SCAN+rVV10 elastic constants in VASP, 6 runs (98 to 103 atoms): 1,536 to 3,254 s each on 16 vCPUs (AMD EPYC, Intel Xeon).", "HSE06 levels in VASP, 4 runs (98 to 103 atoms): 147 to 299 s each on 16 vCPUs (AMD EPYC, Intel Xeon).", "r²SCAN optical spectrum in VASP, 4 runs (98 to 103 atoms): 464 to 904 s each on 16 vCPUs (AMD EPYC, Intel Xeon).", "r²SCAN response to a field in VASP (again, by damped steps, as the Born charges had missed their sum rule) (98 atoms): 2,272 s on 16 vCPUs (AMD EPYC)."]}